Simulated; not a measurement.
{"formula": "K2Ca2(CO3)3", "space_group": "R3", "property": "electric field gradients and quadrupole couplings", "method": {"name": "r²SCAN", "program": "dft", "known_error": "In our tests on 74 crystals, 83 quadrupole couplings of various elements lay typically 10% from the measured ones, and within 25% four times in five, though small ones can be far off."}, "notes": ["The gradients are for atoms at rest. Vzz is the tensor's principal value of largest size. A coupling is the size of eQVzz/h, for the isotope's tabulated quadrupole moment Q (Stone, IAEA, INDC(NDS)-0833, 2021). A site's number counts its element's sites in the structure's order.", "The remaining notes are on the crystal's structure and ground state.", "The gap in r²SCAN is typically 20 to 30% too narrow, by our tests."], "caution": "Some of these results are doubtful; see the notes after them.", "structure": {"cell": {"a": 13.024, "c": 8.598}, "sites": [["K", "3a", 0, 0, 0], ["K", "9b", 0.0175, 0.4361, 0.7522], ["Ca", "3a", 0, 0, 0.4236], ["Ca", "9b", 0.0603, 0.6033, 0.3038], ["C", "9b", 0.141, 0.668, 0.9262], ["C", "9b", 0.1945, 0.474, 0.4108], ["O", "9b", 0.0042, 0.7286, 0.1714], ["O", "9b", 0.0364, 0.2404, 0.7752], ["O", "9b", 0.0735, 0.8538, 0.3718], ["O", "9b", 0.1615, 0.0673, 0.6064], ["O", "9b", 0.1623, 0.0836, 0.2345], ["O", "9b", 0.2013, 0.7453, 0.515]], "relaxed_in": "r²SCAN", "starting_structure": "a measured one from the Crystallography Open Database"}, "values": {"sites": {"K1": {"Vzz_1e21_V_per_m2": -0.49, "asymmetry": 0.0, "Vzz_axis": "along c", "isotope": "39K", "quadrupole_coupling_size_MHz": 0.712, "highest_NQR_line_MHz": 0.356}, "K2": {"Vzz_1e21_V_per_m2": -1.9, "asymmetry": 0.58, "Vzz_axis": "at 36° to its shortest bond (to O)", "isotope": "39K", "quadrupole_coupling_size_MHz": 2.76, "highest_NQR_line_MHz": 1.46}, "Ca1": {"Vzz_1e21_V_per_m2": -0.074, "asymmetry": 0.0, "isotope": "43Ca", "quadrupole_coupling_size_MHz": 0.073, "highest_NQR_line_MHz": 0.016}, "Ca2": {"Vzz_1e21_V_per_m2": 1.81, "asymmetry": 0.65, "isotope": "43Ca", "quadrupole_coupling_size_MHz": 1.78, "highest_NQR_line_MHz": 0.365}, "C1": {"Vzz_1e21_V_per_m2": 2.99, "asymmetry": 0.14}, "C2": {"Vzz_1e21_V_per_m2": 3.12, "asymmetry": 0.06}, "O1": {"Vzz_1e21_V_per_m2": 12.0, "asymmetry": 0.91, "isotope": "17O", "quadrupole_coupling_size_MHz": 7.45, "highest_NQR_line_MHz": 2.0}, "O2": {"Vzz_1e21_V_per_m2": -11.9, "asymmetry": 0.97, "isotope": "17O", "quadrupole_coupling_size_MHz": 7.34, "highest_NQR_line_MHz": 1.95}, "O3": {"Vzz_1e21_V_per_m2": 12.1, "asymmetry": 0.95, "isotope": "17O", "quadrupole_coupling_size_MHz": 7.51, "highest_NQR_line_MHz": 2.0}, "O4": {"Vzz_1e21_V_per_m2": 11.9, "asymmetry": 0.92, "isotope": "17O", "quadrupole_coupling_size_MHz": 7.36, "highest_NQR_line_MHz": 1.97}, "O5": {"Vzz_1e21_V_per_m2": -12.1, "asymmetry": 0.92, "isotope": "17O", "quadrupole_coupling_size_MHz": 7.47, "highest_NQR_line_MHz": 2.0}, "O6": {"Vzz_1e21_V_per_m2": 11.9, "asymmetry": 0.9, "isotope": "17O", "quadrupole_coupling_size_MHz": 7.36, "highest_NQR_line_MHz": 1.98}}}, "ground_state": {"method": "r²SCAN", "program": "dft", "energy_above_hull_meV_per_atom": 7, "magnetic_order": "none"}, "notes_on_the_results": {"notes": ["Where the asymmetry is near 1, Vzz's sign and axis say little."]}, "run_times": {"this_property": ["r²SCAN single point with electric field gradients (32 atoms, 5×5×5 k-mesh): 18 s on 16 vCPUs (AMD EPYC)."]}}